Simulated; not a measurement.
{"series": "Zn through openings in monolayer GaSe", "what_changes": "the opening", "about": "These values are gathered from the members' own records, and the series may have further members that aren't given here. A pair of members is compared in the methods that have both. The methods disagree on it if two put it in opposite orders, each by more than any stated margin, and it's otherwise too close to tell if one is within that margin. Signs are counted likewise. A percentage is null where the mean size is within the margin. Agreement between methods doesn't show that they're right.", "quantities": [{"quantity": "the barrier for one neutral atom to pass through, from where it lands on the upper face (0 where it falls into the opening; a low one can hide a deep trap, as it leaves out the energy to get away), in eV", "methods_and_checks": ["Plane-wave PAW DFT in our DFT code, on a neutral, free-standing sheet. r²SCAN+rVV10 (in TaS₂ and NbS₂, rev-vdW-DF2) relaxed the minima and paths, which the learned potential PET-MAD-S 1.6 proposed, and the other functionals are single points at its structures. The barriers are unchecked, as we found no measured one for a metal's passage through a known opening. Against related measurements, mostly on supported sheets or bulk crystals, r²SCAN+rVV10 missed two of our marks. Taking a top under the free atom's energy plus 0.3 eV as passable, it gave 4 of 5 reported outcomes (3 of them inferred with DFT's help), but not the only one that was blocked, Au at bilayer silica. For K on graphene it gave a binding 46% (0.46 eV) stronger, and a height just over 7% lower, than those on graphite, against marks of 25% and 7%. It met our marks on 6 bond lengths in graphene's holes (1.2% off on average; 4 are EXAFS fits of N-doped carbon powders) and on adatoms' sites and magnetism (5 of 6 right, but not Co's site). The search can miss a lower path or minimum. A second one, with other random starts and twice the effort, moved 5 of 58 random cases' barriers by over 0.1 eV: one down by 0.4 eV (53%), and four up by 8 to 14%. Another learned potential led DFT to a barrier over 0.1 eV lower in 2 of 27 (by 4 to 5%), and to such a deeper minimum in 1 of 28 (by 7% of its binding). Cells about twice as large moved 10 barriers by 0.05 eV on average (1.5% of their mean, but 45% of the smallest), and their binding energies by up to 7%, though the cases that depend most on the k-mesh weren't among them. In 4 cases VASP, on the same structures, differed by up to 0.02 eV in the barrier (at most 8%) and up to 0.13 eV in the binding energy (29% of that one)."], "members": [{"member": "no defect", "r²SCAN+rVV10": 2.06, "HSE06+rVV10": 2.09, "rev-vdW-DF2": 2.18, "RPBE": 2.43}, {"member": "one Se vacancy in the upper face", "note": "A trap lies on the path, out of which the atom has to climb about 2.2 eV in r²SCAN+rVV10, more than the barrier from above. On the way from below the atom meets a trap, out of which it has to climb about 1.4 eV in r²SCAN+rVV10, more than the barrier from that side. The finer k-mesh moved r²SCAN+rVV10's binding energy from 0.73 to 0.96 eV, so it probably depends on the cell's size too.", "r²SCAN+rVV10": 1.16, "HSE06+rVV10": 1.28, "rev-vdW-DF2": 1.16, "RPBE": 1.33}], "agreement": {"margin": 0.1, "all methods": {"on_each_member's_sign": {"agree": 2, "disagree": 0}, "on_each_pair's_order": {"agree": 1, "disagree": 0}}, "HSE06+rVV10 against r²SCAN+rVV10": {"on_each_member's_sign": {"agree": 2, "disagree": 0}, "on_each_pair's_order": {"agree": 1, "disagree": 0}, "mean_difference": 0.075, "mean_absolute_difference_as_percent_of_the_mean_size": 4.7, "mean_absolute_difference_in_changes_between_members_as_percent_of_their_mean_size": 10.0}, "rev-vdW-DF2 against r²SCAN+rVV10": {"on_each_member's_sign": {"agree": 2, "disagree": 0}, "on_each_pair's_order": {"agree": 1, "disagree": 0}, "mean_difference": 0.06, "mean_absolute_difference_as_percent_of_the_mean_size": 3.7, "mean_absolute_difference_in_changes_between_members_as_percent_of_their_mean_size": 13.3}, "RPBE against r²SCAN+rVV10": {"on_each_member's_sign": {"agree": 2, "disagree": 0}, "on_each_pair's_order": {"agree": 1, "disagree": 0}, "mean_difference": 0.27, "mean_absolute_difference_as_percent_of_the_mean_size": 16.8, "mean_absolute_difference_in_changes_between_members_as_percent_of_their_mean_size": 22.2}}}, {"quantity": "the atom's binding energy in the deepest minimum that was found at the opening with the sheet's atoms in their places, from the free atom (positive where it binds), in eV", "methods_and_checks": ["Plane-wave PAW DFT in our DFT code, on a neutral, free-standing sheet. r²SCAN+rVV10 (in TaS₂ and NbS₂, rev-vdW-DF2) relaxed the minima and paths, which the learned potential PET-MAD-S 1.6 proposed, and the other functionals are single points at its structures. The barriers are unchecked, as we found no measured one for a metal's passage through a known opening. Against related measurements, mostly on supported sheets or bulk crystals, r²SCAN+rVV10 missed two of our marks. Taking a top under the free atom's energy plus 0.3 eV as passable, it gave 4 of 5 reported outcomes (3 of them inferred with DFT's help), but not the only one that was blocked, Au at bilayer silica. For K on graphene it gave a binding 46% (0.46 eV) stronger, and a height just over 7% lower, than those on graphite, against marks of 25% and 7%. It met our marks on 6 bond lengths in graphene's holes (1.2% off on average; 4 are EXAFS fits of N-doped carbon powders) and on adatoms' sites and magnetism (5 of 6 right, but not Co's site). The search can miss a lower path or minimum. A second one, with other random starts and twice the effort, moved 5 of 58 random cases' barriers by over 0.1 eV: one down by 0.4 eV (53%), and four up by 8 to 14%. Another learned potential led DFT to a barrier over 0.1 eV lower in 2 of 27 (by 4 to 5%), and to such a deeper minimum in 1 of 28 (by 7% of its binding). Cells about twice as large moved 10 barriers by 0.05 eV on average (1.5% of their mean, but 45% of the smallest), and their binding energies by up to 7%, though the cases that depend most on the k-mesh weren't among them. In 4 cases VASP, on the same structures, differed by up to 0.02 eV in the barrier (at most 8%) and up to 0.13 eV in the binding energy (29% of that one)."], "members": [{"member": "no defect", "r²SCAN+rVV10": 0.13, "HSE06+rVV10": 0.16, "rev-vdW-DF2": 0.11, "RPBE": -0.11}, {"member": "one Se vacancy in the upper face", "note": "In r²SCAN+rVV10 a minimum with an atom of the sheet out of its place lies 0.45 eV deeper. The finer k-mesh moved r²SCAN+rVV10's binding energy from 0.73 to 0.96 eV, so it probably depends on the cell's size too.", "r²SCAN+rVV10": 0.96, "HSE06+rVV10": 0.72, "rev-vdW-DF2": 0.11, "RPBE": -0.42}], "agreement": {"margin": 0.1, "all methods": {"on_each_member's_sign": {"agree": 0, "disagree": 2}, "on_each_pair's_order": {"agree": 0, "disagree": 1}}, "HSE06+rVV10 against r²SCAN+rVV10": {"on_each_member's_sign": {"agree": 2, "disagree": 0}, "on_each_pair's_order": {"agree": 1, "disagree": 0}, "mean_difference": -0.105, "mean_absolute_difference_as_percent_of_the_mean_size": 24.8, "mean_absolute_difference_in_changes_between_members_as_percent_of_their_mean_size": 32.5}, "rev-vdW-DF2 against r²SCAN+rVV10": {"on_each_member's_sign": {"agree": 2, "disagree": 0}, "on_each_pair's_order": {"agree": 0, "disagree": 0, "too_close_to_tell": 1}, "mean_difference": -0.435, "mean_absolute_difference_as_percent_of_the_mean_size": 79.8, "mean_absolute_difference_in_changes_between_members_as_percent_of_their_mean_size": 100.0}, "RPBE against r²SCAN+rVV10": {"on_each_member's_sign": {"agree": 0, "disagree": 2}, "on_each_pair's_order": {"agree": 0, "disagree": 1}, "mean_difference": -0.81, "mean_absolute_difference_as_percent_of_the_mean_size": 148.6, "mean_absolute_difference_in_changes_between_members_as_percent_of_their_mean_size": 137.3}}}]}